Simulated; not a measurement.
{"formula": "V5O9", "space_group": "P-1", "property": "surface energy and work function", "of": {"face": "(1 0 -1)", "termination": "O, with O at 0.47 Å, O at 0.61 Å and 2 V at 0.86 Å beneath it as cut"}, "method": {"name": "r²SCAN on a slab", "program": "dft", "known_error": "In our r²SCAN tests on four faces of Fe and Ni, work functions were 0.25 to 1.0 eV too low, and Fe's mean surface energy matched measurement; other magnets' are untested."}, "notes": ["The slab was started in the crystal's magnetic order, and no other was tried at the face.", "The surface stress is rough: in our test on one face of a metal, it went from 0.8 to 1.9 N/m with the mesh and the thickness.", "The moments are sizes, for each element's outermost atoms, however deep those lie. Each is within a sphere whose radius is about 0.4 of its atom's shortest bond, so a change in that bond at the face changes the value by that alone.", "The cut isn't flat, but goes round some atoms.", "The cut breaks 11.4 V–O (1.75 to 1.98 Å) bonds per nm², for the two new faces together.", "The slab's atoms weren't shaken in DFT, so any distortion that orders the orbitals at the face may have been missed. In our tests with a U on six faces whose ions have a choice of orbitals, shaking lowered two surface energies, by 12 and 23%.", "The slab is bare and stoichiometric. A learned potential (PET-OMat) chose its cut and starting positions, from which r²SCAN relaxed it. A reconstruction may have been missed, and no other thickness was tried.", "The remaining notes are on the crystal's structure and ground state.", "Without a U, r²SCAN can turn an insulating oxide or halide with moments into a metal.", "r²SCAN can give a metal moments that are too large, or that the real one lacks, and can choose the wrong order."], "caution": "Some of these results are doubtful; see the notes after them.", "structure": {"cell": {"a": 5.484, "b": 6.984, "c": 8.364, "alpha": 69.44, "beta": 74.99, "gamma": 70.58}, "sites": [["V", "1a", 0, 0, 0], ["V", "1c", 0, 0.5, 0], ["V", "2i", 0.2769, 0.1786, 0.5766], ["V", "2i", 0.28, 0.677, 0.5785], ["V", "2i", 0.3424, 0.666, 0.2016], ["V", "2i", 0.3502, 0.1569, 0.205], ["O", "2i", 0.0274, 0.6863, 0.7593], ["O", "2i", 0.059, 0.705, 0.419], ["O", "2i", 0.0894, 0.6921, 0.0788], ["O", "2i", 0.2581, 0.9654, 0.1392], ["O", "2i", 0.2853, 0.9918, 0.7999], ["O", "2i", 0.312, 0.9694, 0.46], ["O", "2i", 0.375, 0.3478, 0.9779], ["O", "2i", 0.4068, 0.3507, 0.3234], ["O", "2i", 0.4197, 0.3656, 0.6337]], "relaxed_in": "r²SCAN", "starting_structure": "a measured one from the Crystallography Open Database", "slab": {"atoms": 84, "thickness_A": 11.9, "surface_cell": {"a": 6.98, "b": 10.3, "gamma": 102.5}}}, "values": {"surface_energy_J_per_m2": 1.11, "work_function_eV": 4.91, "tensile_surface_stress_averaged_over_directions_N_per_m": 0.1, "outer_atoms_move_out_from_slab_middle_A": {"O": 0.02}, "moment_within_spheres_of_topmost_atoms_μB": {"V": {"least": 0.74, "greatest": 1.36}}, "their_moment_within_spheres_in_the_crystal_μB": {"V": 0.99}}, "ground_state": {"method": "r²SCAN", "program": "dft", "energy_above_hull_meV_per_atom": 0, "magnetic_order": "ferromagnetic"}, "notes_on_the_results": {"notes": ["In r²SCAN+U (U = 1 eV on V) the crystal is a metal. Here it's relaxed and cut without the U, which our slabs keep only for closed shells, or for magnets with a clear gap. The slab's d or f electrons may still have settled in other orbitals than the crystal's, which isn't checked directly.", "Another cut of this face gives 1.18 J/m²."]}, "run_times": {"this_property": ["The learned potential PET-OMat, first guess at the structure, which DFT may not use (28 atoms): 17 s on 4 vCPUs (AMD EPYC).", "The learned potential PET-OMat, screening and relaxations of candidate slabs, 4 runs: from 73 s (at most 96 atoms, 1 face) to 7.6 min (at most 96 atoms, 12 faces) on 16 vCPUs, summing to 18 min.", "r²SCAN relaxation in a fixed cell, 5 runs (spin-polarised, cell with vacuum): from 37 min (56 atoms, 42 k-points, 13 steps) to 4.5 h (112 atoms, 18 k-points, 9 steps) on 16 vCPUs, summing to 12 h.", "r²SCAN single point, 4 runs (spin-polarised, cell with vacuum): from 10 min (84 atoms, 48 k-points) to 28 min (112 atoms, 32 k-points) on 32 vCPUs (AMD EPYC), summing to 63 min.", "r²SCAN single point, 4 runs (spin-polarised): from 5.1 min (28 atoms, 816 k-points) to 15 min (28 atoms, 736 k-points) on 16 vCPUs, summing to 34 min.", "Together these used 236 vCPU-hours.", "These runs were for 5 cuts of its faces together."]}}